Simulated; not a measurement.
{"formula": "K6HF5", "space_group": "C2/m", "property": "Bader charges", "method": {"name": "r²SCAN, with Bader's analysis of the density", "program": "our DFT code", "known_error": "In our tests on over 100 crystals, our DFT code's and VASP's mean charges of an element differed by 0.01 e in the median, and by about 0.3 e at most, in perchlorates, where our DFT code's match a calculation with all the electrons."}, "notes": ["A Bader charge is not an oxidation state: in a salt it's usually smaller, and in an alloy it also counts how the atoms share the space.", "Our own script averages the atoms' charges, and gives any maximum of the density on a bond between two like atoms of a non-metal or metalloid to those atoms.", "The remaining notes are on the crystal's structure and ground state.", "The gap in r²SCAN is typically 20 to 30% too narrow, by our tests."], "values": {"mean_charges_e": {"K": 0.85, "H": -0.76, "F": -0.87}, "mean_basin_volumes_Å3": {"K": 20.2, "H": 18.1, "F": 18.3}}, "structure": {"cell": {"a": 6.565, "b": 11.37, "c": 6.564, "beta": 109.49}, "sites": [["K", "4i", 0.2551, 0, 0.7451], ["K", "8j", 0.2456, 0.33, 0.7474], ["H", "2a", 0, 0, 0], ["F", "2d", 0, 0.5, 0.5], ["F", "4g", 0, 0.3332, 0], ["F", "4h", 0, 0.1661, 0.5]], "relaxed_in": "r²SCAN", "starting_structure": "a calculated one from the Alexandria database"}, "ground_state": {"method": "r²SCAN", "program": "our DFT code", "energy_above_hull_meV_per_atom": 2, "magnetic_order": "none"}, "run_times": {"this_property": ["Our DFT code, r²SCAN single point with Bader charges (12 atoms, 192 k-points): 23 s on 4 vCPUs (Intel Xeon)."]}}